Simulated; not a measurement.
{"formula": "Ba2PaScAs4", "space_group": "P2/m", "property": "effective masses", "method": {"name": "r²SCAN+rVV10 without spin–orbit coupling or phonons, as the bare bands' conductivity masses, averaged over each edge's carriers at 300 K", "program": "The DFT code and BoltzTraP2 26.3.1", "known_error": "We have no test on f bands, whose masses depend strongly on the functional."}, "notes": ["A carrier's mass is the harmonic mean over directions.", "The distance to the next band is the least at one k-point, among the states within 0.1 eV of the edge.", "In reality an actinide's 5f bands are much changed by spin–orbit coupling and by correlation, which are left out, so the figures for any edge that is made of them are only a rough guide.", "Coordinates of k are in the reciprocal axes of the conventional cell.", "The remaining notes are on the crystal's structure and ground state.", "Few compounds of Pa have been made, so a missing competing phase is likelier than usual."], "caution": "Some of these results are doubtful; see the notes after them.", "structure": {"cell": {"a": 7.239, "b": 4.275, "c": 7.781, "beta": 108.46}, "sites": [["Ba", "1a", 0, 0, 0], ["Ba", "1e", 0.5, 0.5, 0], ["Pa", "1f", 0, 0.5, 0.5], ["Sc", "1g", 0.5, 0, 0.5], ["As", "2m", 0.2357, 0, 0.7015], ["As", "2n", 0.2658, 0.5, 0.3005]], "relaxed_in": "r²SCAN+rVV10", "starting_structure": "a calculated one from the Alexandria database"}, "values": {"electron_mass_mₑ": 0.36, "electron_masses_by_direction_mₑ": {"at 3° from [101]": 0.24, "along b": 0.31, "at 7° from [10−1]": 1.3}, "electron_density_of_states_mass_mₑ": 0.47, "effective_density_of_conduction_states_at_300_K_per_cm3": 8.1e+18, "conduction_bottom_at": "Γ", "distance_to_the_next_conduction_band_eV": 0.01, "hole_mass_mₑ": 0.39, "hole_masses_by_direction_mₑ": {"at 10° from [101]": 0.2, "along b": 0.46, "at 5° from [10−1]": 1.5}, "hole_density_of_states_mass_mₑ": 0.49, "effective_density_of_valence_states_at_300_K_per_cm3": 8.5e+18, "valence_top_at": "zone-boundary point k = (0.5, 0, −0.5)", "distance_to_the_next_valence_band_eV": 0.33}, "ground_state": {"method": "r²SCAN+rVV10", "program": "dft", "energy_above_hull_meV_per_atom": 40, "magnetic_order": "none"}, "notes_on_the_results": {"notes": ["The gap of these bands, 0.22 eV, is well under HSE06's with spin–orbit coupling, 0.39, so a light band's mass is probably too light.", "The remaining notes are on the crystal's structure and ground state.", "In r²SCAN+rVV10, a gap as narrow as this crystal's is often half the real one, or less."]}, "run_times": {"this_property": ["r²SCAN+rVV10 single point with band energies, 5 runs (8 atoms, 96 k-points): from 9 s (bands at 72 k-points) to 14 s (bands at 320 k-points) on 16 vCPUs (Intel Xeon), summing to 58 s.", "BoltzTraP2, band interpolation and Boltzmann transport (8 atoms, 5 bands, 571 irreducible k-points): 7 s on 4 vCPUs (Intel Xeon).", "Together these used 16 vCPU-minutes."]}}